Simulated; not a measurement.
{"formula": "Cs3PaCl7", "space_group": "Cm", "property": "effective masses", "method": {"name": "r²SCAN+rVV10 without spin–orbit coupling or phonons, as the bare bands' conductivity masses, averaged over each edge's carriers at 300 K", "program": "The DFT code and BoltzTraP2 26.3.1"}, "notes": ["A carrier's mass is the harmonic mean over directions.", "The distance to the next band is the least at one k-point, among the states within 0.1 eV of the edge.", "A density-of-states mass is that of one band with both spins which would hold as many carriers.", "The moments are held in their order, which a real crystal may have lost at 300 K. Another order, even of nearly the same energy, can halve or double a heavy mass.", "Values are capped at 50 mₑ. A heavier mass is only rough, and the interpolation's noise can make it far too light.", "In reality an actinide's 5f bands are much changed by spin–orbit coupling and by correlation, which are left out, so the figures for any edge that is made of them are only a rough guide.", "Coordinates of k are in the reciprocal axes of the conventional cell.", "The remaining notes are on the crystal's structure and ground state.", "Few compounds of Pa have been made, so a missing competing phase is likelier than usual.", "A partly filled 5f shell has several states in r²SCAN, and a calculation can end in one that is up to 0.1 eV per atom above the lowest, with another gap and another ranking of the magnetic orders.", "r²SCAN puts the filled 5f levels of protactinium too high and the empty ones too low, so the real gap may be much wider than r²SCAN's, as it was by 1.5 to 2 eV in our tests of three dioxides.", "With spin–orbit coupling a gap in r²SCAN+rVV10 is usually too narrow, so it needn't be nearer the real one than the gap without.", "r²SCAN+rVV10 can choose the wrong magnetic order, or give one to a crystal that really has none."], "caution": "Some of these results are doubtful; see the notes after them.", "structure": {"cell": {"a": 11.528, "b": 10.3, "c": 8.771, "beta": 128.23}, "sites": [["Cs", "2a", 0, 0, 0], ["Cs", "4b", 0.0182, 0.2769, 0.5967], ["Pa", "2a", 0.5595, 0, 0.1457], ["Cl", "2a", 0.371, 0, 0.2282], ["Cl", "2a", 0.7139, 0, 1.0114], ["Cl", "2a", 0.841, 0, 0.5183], ["Cl", "4b", 0.1255, 0.2549, 0.3048], ["Cl", "4b", 0.3761, 0.1639, 0.8439]], "relaxed_in": "r²SCAN+rVV10", "starting_structure": "a calculated one from the Alexandria database"}, "values": {"electron_mass_mₑ": "over 50", "electron_masses_by_direction_mₑ": {"at 12° from the normal to the ab plane": 49, "along b": "over 50", "at 12° from a": "over 50"}, "electron_density_of_states_mass_mₑ": 14, "effective_density_of_conduction_states_at_300_K_per_cm3": 1.4e+21, "conduction_bottom_at": "zone-boundary point k = (1, 0, −0.5)", "distance_to_the_next_conduction_band_of_its_spin_eV": 0.0, "distance_to_the_conduction_bottom_of_the_other_spin_eV": 0.46, "hole_mass_mₑ": "over 50", "hole_masses_by_direction_mₑ": {"at 9° from c": "over 50", "along b": "over 50", "at 9° from the normal to the bc plane": "over 50"}, "hole_density_of_states_mass_mₑ": 19, "effective_density_of_valence_states_at_300_K_per_cm3": 2.1e+21, "valence_top_at": "zone-boundary point k = (1, 0, −0.5)", "distance_to_the_next_valence_band_of_its_spin_eV": 2.21, "distance_to_the_valence_top_of_the_other_spin_eV": 2.23}, "ground_state": {"method": "r²SCAN+rVV10", "program": "dft", "energy_above_hull_meV_per_atom": 71, "magnetic_order": "ferromagnetic", "kind_of_order_is_decided_in_this_method": false}, "notes_on_the_results": {"notes": ["Electrons, whose edge lies at the zone-boundary point k = (1, 0, −0.5): 48.6 mₑ at 12° from the normal to the ab plane, 60 along b and 200 at 12° from a, with a harmonic mean of 71. Their density-of-states mass, that of one band with both spins which would hold as many carriers as all their valleys do, is 14.5 mₑ. At the edge's own wavevector, the next band of its spin lies 0.06 eV higher. Among the states within 0.1 eV of the edge, that vertical distance falls to zero. The other spin's edge lies about 0.46 eV higher.", "Holes, whose edge lies at the zone-boundary point k = (1, 0, −0.5): 1100 mₑ at 9° from c, 5200 along b and 5700 at 9° from the normal to the bc plane, with a harmonic mean of 2400. Their density-of-states mass, that of one band with both spins which would hold as many carriers as all their valleys do, is 19.4 mₑ. At the edge's own wavevector, the next band of its spin lies 2.43 eV lower. Among the states within 0.1 eV of the edge, that vertical distance falls to about 2.21 eV. The other spin's edge lies about 2.23 eV lower.", "The gap of these bands, 1.12 eV, is well under HSE06's, 3.28, so their edges may be other states than the real ones, or have other shapes.", "The remaining notes are on the crystal's structure and ground state.", "The ground state's moments on protactinium are the spins alone, without the orbital moments that spin–orbit coupling brings. The real moments on protactinium, and their order, may be quite different, or they may vanish.", "The magnetic order is undecided, since the lowest states are too close to rank with confidence. The spins lie 7.7 Å or more apart and hardly couple, so they would be paramagnetic at all but the lowest temperatures."], "on_the_method": {"known_error": "We have no test on magnets or on bands as narrow as its electrons' and holes', whose masses depend strongly on the functional, and whose real carriers often hop as small polarons."}}, "run_times": {"this_property": ["r²SCAN+rVV10 single point with band energies, 5 runs (11 atoms, 128 k-points, spin-polarised): from 32 s (bands at 1 k-point) to 2.2 min (bands at 320 k-points) on 16 vCPUs (Intel Xeon), summing to 6.0 min.", "BoltzTraP2, band interpolation and Boltzmann transport (11 atoms, 6 bands, 39 irreducible k-points): 4 s on 4 vCPUs (AMD EPYC).", "Together these used 97 vCPU-minutes."]}}